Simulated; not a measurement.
{"formula": "Zn3TeS2", "space_group": "Cc", "property": "point defect", "of": {"defect": "Al on Zn's site", "site": ["Zn", "4a", 0, 0.0813, 0]}, "method": {"name": "r²SCAN supercell at one k-point, searched from several starting structures in PBEsol, corrected for its size, and set against HSE06's band edges", "program": "VASP 6.6.1, with our DFT code for the band edges and the permittivity, and pydefect 0.10.1 for the correction"}, "notes": ["The remaining notes are on the crystal's structure and ground state.", "The gap in r²SCAN is typically 20 to 30% too narrow, by our tests."], "caution": "Some of these results are doubtful; see the notes after them.", "values": {"host_band_gap_eV": 2.58, "stable_charges": [1, -1], "further_charges_may_be_stable": true, "transition_levels": [{"charges": "+1/-1", "above_valence_band_eV": 2.55, "below_conduction_band_eV": 0.03}], "formation_energy_with_fermi_level_at_valence_band_top_eV": {"+1": -1.18, "-1": 3.92}, "formation_energy_with_fermi_level_in_mid_gap_eV": 0.11, "growth_for_these_energies": {"favours_the_defect": "most", "chemical_potentials_from_elements_at_0_K_eV": {"Al": -0.28, "Zn": 0.0}, "in_equilibrium_with": ["the phases into which the crystal would decompose, in its place", "elemental Zn", "solid ZnS from the Materials Project", "solid ZnAl₂S₄ from the Materials Project"]}}, "structure": {"cell": {"a": 6.892, "b": 11.947, "c": 6.883, "beta": 109.35}, "sites": [["Zn", "4a", 0, 0.0813, 0], ["Zn", "4a", 0.0364, 0.2355, 0.5024], ["Zn", "4a", 0.0448, 0.3992, 0.0326], ["Te", "4a", 0.4021, 0.0859, 0.1348], ["S", "4a", 0.4005, 0.2568, 0.6369], ["S", "4a", 0.4021, 0.4171, 0.1359]], "relaxed_in": "r²SCAN", "starting_structure": "a calculated one from the Alexandria database"}, "ground_state": {"method": "r²SCAN", "program": "our DFT code", "energy_above_hull_meV_per_atom": 42, "magnetic_order": "none"}, "notes_on_the_results": {"notes": ["Charges from +1 to −1 were calculated, in a supercell of 48 atoms whose images lie 10.5 Å apart. There, at one mean-value k-point, away from Γ, VASP relaxed eleven defect structures with PBEsol, and then, with r²SCAN, the best at each charge that the defect held. A relaxation stops, often at its first step in the second functional, once it is predicted to gain under 4 meV more in the first or 8 meV in the second, and that gain is counted. One that runs out of steps may have up to 50 meV left. The size correction (after Kumagai and Oba) uses a static permittivity of 9.6 to 9.7 by axis. Of three sites it is on the one that is lowest at a charge of +1, by 0.01 and 0.02 eV in PBEsol. Its other charges were started only there, and on another site its levels may differ.", "Aligned by the mean electrostatic potential, HSE06's valence-band top lies 0.33 eV below r²SCAN's, and its conduction-band bottom 0.20 eV above r²SCAN's, whose gap is 2.05 eV with the supercell's settings. These values leave out spin–orbit coupling, which narrows the ground state's gap by 0.10 eV. Unless it is said below, a deep level stays put while those edges move, so its depth changes by that edge's shift.", "The level (+1/−1) takes more than one electron at once, but there the charge 0 lies 0.00 eV higher by a hydrogen-like estimate, so near that a negative U isn't shown.", "At a charge of +1, it has 3 S at 2.30 Å and 1 Te at 2.58 Å, where Zn had 3 S at 2.36 Å and 1 Te at 2.61 Å. At a charge of −1, it has 3 S at 2.35 to 2.40 Å, 1 Zn at 2.43 Å and 1 Te at 3.01 Å, where Zn had 3 S at 2.36 Å and 1 Te at 2.61 Å, and lies 0.6 Å off the site, and one Zn atom has moved 0.9 Å towards the defect's site.", "These energies put the crystal 42 meV per atom above its competing phases of other formulas, so it is taken as level with them, which narrows the chemical potentials' range or fixes them.", "With the Fermi level less than 1.18 eV above the valence-band top its energy is below zero, so it would form until it had pushed the Fermi level back.", "The level (+1/−1) lies so near the conduction-band bottom that the charge −1 may not be stable. Only the nearest neighbours are listed, so longer bonds may be left out. HSE06 often makes so wide a gap too narrow, by a few tenths of an eV or, in the widest, by over 2 eV, so levels may lie further from one edge or both than is given, and one just inside the true gap may be missed. The edges' error also passes into the formation energies of charged states, and of those with a shallow or localised carrier."], "on_the_method": {"known_error": "Twenty donors' levels were 0.15 eV from measured ones on average, but the seven deeper than 0.1 eV were 0.4 off and the worst 1.4; formation energies were 0.5 eV off for Schottky and Frenkel pairs, nearly all in halides, and a like calculation of neutral oxygen vacancies was 0.8 eV off."}}, "run_times": {"this_property": ["Our DFT code, r²SCAN single point (12 atoms, 36 k-points): 11 s on 4 vCPUs (Intel Xeon 6975P-C).", "Our DFT code, HSE06 single point (12 atoms, 36 k-points): 83 s on 16 vCPUs (Intel Xeon).", "Our DFT code, r²SCAN single point with band energies (12 atoms, 80 k-points, bands at 4 k-points): 13 s on 4 vCPUs (Intel Xeon 6975P-C).", "Our DFT code, r²SCAN DFPT Γ-point phonons, permittivity and Born charges with their ground state (12 atoms, 4×4×4 k-mesh, further k-points of its own for the field's response): 1.8 min on 16 vCPUs (AMD EPYC).", "pydefect, finite-size charge corrections, 13 runs: 2 to 3 s each on 4 vCPUs (AMD EPYC), summing to 30 s.", "Its runs, timed or not, include those on the perfect crystal, and any on an element, but not those behind its hull of competing phases."]}}